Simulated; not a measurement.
{"formula": "Cs3LaPu2S6", "space_group": "C2/m", "property": "effective masses", "method": {"name": "r²SCAN+rVV10 without spin–orbit coupling or phonons, as the bare bands' conductivity masses, averaged over each edge's carriers at 300 K", "program": "The DFT code and BoltzTraP2 26.3.1"}, "notes": ["A carrier's mass is the harmonic mean over directions.", "The distance to the next band is the least at one k-point, among the states within 0.1 eV of the edge.", "A density-of-states mass is that of one band with both spins which would hold as many carriers.", "The moments are held in their order, which a real crystal may have lost at 300 K. Another order, even of nearly the same energy, can halve or double a heavy mass.", "Values are capped at 50 mₑ. A heavier mass is only rough, and the interpolation's noise can make it far too light.", "In reality an actinide's 5f bands are much changed by spin–orbit coupling and by correlation, which are left out, so the figures for any edge that is made of them are only a rough guide.", "Coordinates of k are in the reciprocal axes of the conventional cell.", "The remaining notes are on the crystal's structure and ground state.", "A partly filled 5f shell has several states in r²SCAN, and a calculation can end in one that is up to 0.1 eV per atom above the lowest, with another gap and another ranking of the magnetic orders.", "r²SCAN puts the filled 5f levels of plutonium too high and the empty ones too low, so the real gap may be much wider than r²SCAN's.", "r²SCAN+rVV10 can choose the wrong magnetic order, or give one to a crystal that really has none."], "caution": "Some of these results are doubtful; see the notes after them.", "structure": {"cell": {"a": 7.337, "b": 12.626, "c": 8.369, "beta": 107}, "sites": [["Cs", "2a", 0, 0, 0], ["Cs", "4g", 0, 0.3351, 0], ["La", "2d", 0, 0.5, 0.5], ["Pu", "4h", 0, 0.1668, 0.5], ["S", "4i", 0.2211, 0, 0.6849], ["S", "8j", 0.2324, 0.3294, 0.6862]], "relaxed_in": "r²SCAN+rVV10", "starting_structure": "a calculated one from the Alexandria database"}, "values": {"electron_mass_mₑ": 12, "electron_masses_by_direction_mₑ": {"along a": 7.9, "along b": 8.8, "normal to the ab plane": "over 50"}, "electron_density_of_states_mass_mₑ": 7.4, "effective_density_of_conduction_states_at_300_K_per_cm3": 5e+20, "conduction_bottom_at": "Γ", "distance_to_the_next_conduction_band_of_its_spin_eV": 0.01, "distance_to_the_conduction_bottom_of_the_other_spin_eV": 0.52, "hole_mass_mₑ": 14, "hole_masses_by_direction_mₑ": {"at 2° from a": 6.5, "along b": 18, "at 2° from the normal to the ab plane": "over 50"}, "hole_density_of_states_mass_mₑ": 5.8, "effective_density_of_valence_states_at_300_K_per_cm3": 3.5e+20, "valence_top_at": "Γ", "distance_to_the_next_valence_band_of_its_spin_eV": 0.0, "distance_to_the_valence_top_of_the_other_spin_eV": 1.69}, "ground_state": {"method": "r²SCAN+rVV10", "program": "dft", "energy_above_hull_meV_per_atom": 3, "magnetic_order": "ferromagnetic", "kind_of_order_is_decided_in_this_method": false}, "notes_on_the_results": {"notes": ["Electrons, whose edge lies at Γ: 7.86 mₑ along a, 8.79 along b and 230 normal to the ab plane, with a harmonic mean of 12.2. Their density-of-states mass, that of one band with both spins which would hold as many carriers as all their valleys do, is 7.37 mₑ. At the edge's own wavevector, the next band of its spin lies 0.07 eV higher. Among the states within 0.1 eV of the edge, that vertical distance falls to about 0.01 eV. The other spin's edge lies about 0.52 eV higher.", "Holes, whose edge lies at Γ: 6.53 mₑ at 2° from a, 18.3 along b and 98 at 2° from the normal to the ab plane, with a harmonic mean of 13.8. Their density-of-states mass, that of one band with both spins which would hold as many carriers as all their valleys do, is 5.79 mₑ. At the edge's own wavevector, the next band of its spin lies 0.04 eV lower. Among the states within 0.1 eV of the edge, that vertical distance falls to zero. The other spin's edge lies about 1.69 eV lower.", "HSE06 puts the conduction bottom at zone-boundary point k = (0, 1, 0), so the electrons' masses may differ from these.", "The gap of these bands, 0.75 eV, is well under HSE06's, 2.00, so their edges may be other states than the real ones, or have other shapes.", "A check of the slopes at some points suggests that the interpolation makes the holes about 8% too heavy.", "The remaining notes are on the crystal's structure and ground state.", "The ground state's moments on plutonium are the spins alone, without the orbital moments that spin–orbit coupling brings. The real moments on plutonium, and their order, may be quite different, or they may vanish.", "The magnetic order is undecided, since the lowest states are too close to rank with confidence.", "The gap depends on the order: in r²SCAN+rVV10 and on the same k-points, another state, with opposed spins and no net moment, has a gap that is 0.18 eV wider."], "on_the_method": {"known_error": "We have no test on magnets or on bands as narrow as its electrons' and holes', whose masses depend strongly on the functional, and whose real carriers often hop as small polarons."}}, "run_times": {"this_property": ["r²SCAN+rVV10 single point with band energies, 5 runs (12 atoms, 120 k-points, spin-polarised): from 68 s (bands at 55 k-points) to 2.9 min (bands at 278 k-points) on 16 vCPUs, summing to 11 min.", "BoltzTraP2, band interpolation and Boltzmann transport (12 atoms, 11 bands, 467 irreducible k-points): 7 s on 4 vCPUs (AMD EPYC).", "Together these used 2.8 vCPU-hours."]}}